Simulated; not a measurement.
{"formula": "CaI2", "space_group": "P-3m1", "property": "relaxed structure and ground state", "method": {"name": "LAK", "program": "VASP 6.6.1", "in_general": "The crystal is relaxed with density functional theory in VASP, a plane-wave PAW code, using LAK, a meta-GGA functional, with spin. DFT starts from a learned potential's guess (PET-MAD or PET-OMat) where that lies near the starting structure, and from the starting structure too where the guess goes far. A few collinear magnetic orders are tried wherever a moment survives, and the relaxation keeps the starting symmetry unless such an order lowers it. All this is at 0 K, for perfectly ordered crystals, without zero-point energy, spin–orbit coupling, a Hubbard U or long-range dispersion forces. VASP gives the energies, forces and stresses, and our own optimiser moves the atoms and the cell, with the stress corrected for the finite cutoff.", "caveats": ["Spin–orbit coupling, which is left out, may narrow this gap. In our tests on 207 iodides, pooled over methods from PBE and r²SCAN to hybrids and G₀W₀, it took 0.2 eV off the gap in the median, and up to 0.5."]}, "values": {"volume_Å3_per_atom": 42.17, "density_g_per_cm3": 3.86, "formation_energy_eV_per_atom": -1.775, "band_gap_eV": 4.06, "least_direct_gap_eV": 4.78, "magnetic_order": "none"}, "structure": {"cell": {"a": 4.548, "c": 7.064}, "sites": [["Ca", "1a", 0, 0, 0], ["I", "2d", "1/3", "2/3", 0.2512]], "relaxed_in": "LAK", "starting_structure": "a calculated one from the Materials Project", "before_relaxation": {"space_group": "P-3m1", "cell": {"a": 4.529, "c": 7.21}, "sites": [["Ca", "1a", 0, 0, 0], ["I", "2d", "1/3", "2/3", 0.2443]]}}, "measured": ["Measured at an unlisted temperature: a = 4.480 Å and c = 6.960 Å (Wyckoff, Crystal Structures, volume 1, 1963; COD 9009097). The relaxed volume is 4.6% larger. Only the cell is compared, since that entry's coordinates are uncertain."], "notes_on_the_results": {"notes": ["Relaxed CaI₂: space group P-3m1, 3 atoms in the primitive cell, 42.17 Å³ per atom, 3.86 g/cm³", "Neighbours: Ca has 6 I at 3.17 Å [CaI₆ octahedron]. I has 3 Ca at 3.17 Å.", "The strongest bonds, judged by their lengths, form layers, and the shortest contact between those is I–I at 4.39 Å.", "Formation energy: −1.775 eV per atom, from fcc Ca (space group Fm-3m) and solid I₂ (space group Cmce).", "Magnetism: no moments survive from a start with parallel spins.", "Band gap (LAK): 4.06 eV, indirect, from Γ to M. The least direct gap is 4.78 eV, at a point near k = (0, 0.3, 0.08). Spin–orbit coupling, which is left out, may narrow this gap. In our tests on 207 iodides, pooled over methods from PBE and r²SCAN to hybrids and G₀W₀, it took 0.2 eV off the gap in the median, and up to 0.5. Here k is in the reciprocal axes of the conventional cell."]}, "run_times": {"this_calculation": ["VASP, LAK single point (3 atoms, 48 k-points, spin-polarised, light settings): 29 s on 4 vCPUs (Intel Xeon).", "The learned potential PET-OMat, finite-difference Hessian to precondition DFT's relaxation, 2 runs (3 atoms): 11 s each on 4 vCPUs (AMD EPYC).", "VASP, LAK relaxation, 2 runs (3 atoms): 56 s (48 k-points, 4 steps) and 1.8 min (240 k-points, 3 steps) on 4 vCPUs (Intel Xeon).", "VASP, LAK single point with band energies (3 atoms, 100 k-points, bands at 113 k-points): 2.3 min on 4 vCPUs (Intel Xeon).", "Together these used 23 vCPU-minutes."]}}